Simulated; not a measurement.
{"film": "amorphous ZrO₂", "gas": "He", "method": "Plane-wave PAW DFT in VASP 6.6.1, at Γ, in fixed periodic cells with one neutral molecule or atom of the gas. The learned potential PET-MAD-S 1.6, with D3, proposed the sites and paths, and chose the optimiser's steps. Any structure here was then relaxed on r²SCAN+rVV10's own forces, with a cutoff of 400 eV and VASP's standard PAW datasets for most non-metals. Those settings also gave the vibrations, and leave multiple bonds such as N₂'s about 1% too long. Energies are single points at those structures, with more accurate datasets and a cutoff of 600 eV, in r²SCAN+rVV10, rev-vdW-DF2, PBE0-D3(BJ) and r²SCAN. The last lacks long-range dispersion, and any of them may prefer another site or path than the first's. Spin is assumed to be absent. Energies have no zero-point or thermal term, unless they say so.", "cells": "The film is modelled by 6 periodic cells, with no surface, which were chosen from 12 for a low energy and a wide gap. First the learned potential PET-MAD-S 1.6 quenched them from the melt at a median of about 70 K/ps, with springs to keep hot anions from pairing. r²SCAN, in an earlier build of our DFT code, then aged each by keeping whichever of over 100 local disturbances lowered it, and r²SCAN+rVV10 relaxed it to zero stress. This case tried 5 of them, with their atoms relaxed again in VASP.", "check_against_measurements": "This case has no verdict of its own. r²SCAN+rVV10's medians, with zero-point energy, were compared with measurements by marks that were set beforehand. For He, Ne, H₂, O₂, Ar and N₂ in plain, melt-quenched amorphous SiO₂ they're 0.07 eV from silica glass's heats of solution on average, and five bind too strongly. That passes the mark of 0.1 eV, but is 64% of their mean size, so it shows little more than that they're small. SiO₂ of ordinary density that was built by bond switching does the same.", "known_errors": "These are in r²SCAN+rVV10, with percentages of the values' mean size. A case's cells scatter by 0.12 eV (33%) on average, as a standard deviation, so a median of five is itself rough. In cells of 22 films, nearly all of light elements, eight k-points, relaxing at the final settings, or single points in a second code (our DFT code) each moved the value by at most 0.006 eV (under 2%) on average, as did eight copies of the cell with one molecule, in the learned potential. A harder search from another seed found a site more than 0.05 eV lower in 1 of 30 cells, by 0.38 eV (57% of that one).", "film_alone": {"atoms_in_a_cell": {"O": 72, "Zr": 36}, "density_g_per_cm3": 5.53, "median_gap_at_Γ_eV": {"r²SCAN+rVV10": 4.04, "rev-vdW-DF2": 3.6, "PBE0-D3(BJ)": 5.9, "r²SCAN": 4.06}}, "definitions": "A cell's energy of solution is that of moving one molecule or atom from the vacuum to the lowest site found in that cell, and is negative where it binds. The gas has to stay whole, with no new covalent bond, though it may bind to a metal's ion, and H₂O, NH₃, HF and H₂ to any cation. The potential relaxed it from dozens of starts in each cell, and r²SCAN+rVV10 from the lowest few of those. A real film also has rare sites that cells so small lack, which could hold the first of a gas more tightly. The gas's vibrations are harmonic, with the film held. One whose force constant is negative or under 0.05 eV/Å² is listed as soft, and is raised to that wherever it's used. The film's strain energy is that of its atoms as they stand, with the gas taken away, minus the relaxed film's. Two of the film's atoms count as bonded up to 0.33 Å beyond their covalent radii's sum, but not a metal to a metal, Si or Ge, nor two cations that only share an edge. A bond is listed as broken or made only if their distance also changes by more than 0.5 Å.", "cells_with_a_value": 5, "median_energy_of_solution_eV": {"r²SCAN+rVV10": 0.18, "rev-vdW-DF2": 0.23, "PBE0-D3(BJ)": 0.18, "r²SCAN": 0.24}, "methods_with_dispersion_agree": {"on_the_sign": true, "spread_eV": 0.05, "as_a_percent_of_r²SCAN+rVV10's": 28}, "r²SCAN+rVV10's_median_with_the_gas's_zero-point_energy_eV": 0.23, "by_cell": {"cell 1": {"energy_above_the_free_gas_eV": {"r²SCAN+rVV10": 0.33, "rev-vdW-DF2": 0.38, "PBE0-D3(BJ)": 0.35, "r²SCAN": 0.4}, "r²SCAN+rVV10": {"zero-point_energy_above_the_free_gas's_eV": 0.06, "gas's_wavenumbers_per_cm": [180, 290, 470], "nearest_contacts_Å": "He···O 2.33, He···O 2.40, He···O 2.52, He···O 2.58, He···Zr 2.66, He···O 2.70", "gas's_Bader_charge": -0.04, "from_its_centre_to_the_untouched_film's_nearest_atom_Å": 2.2, "film's_largest_move_Å": "O 0.13", "film's_strain_energy_eV": 0.04, "film's_bonds_changed": "none", "film's_atoms_within_4_Å_of_that_centre": "O -1.59 -1.34 1.04; O 0.78 0.47 -2.22; O 2.40 0.77 0.02; O -0.42 2.37 -0.92; Zr -1.22 0.78 -2.23; O 0.88 1.74 1.87; O 0.24 -0.73 2.60; O 1.85 -1.90 0.84; Zr 2.09 0.01 1.88; O -1.59 -1.28 -2.04; O -2.70 0.69 -0.87; Zr 1.64 2.18 -1.24; Zr 0.00 -2.54 1.63; O -1.91 1.82 1.70; Zr -1.71 0.03 2.81; Zr -2.97 -1.41 -0.54; Zr -0.41 3.15 1.07; O 1.20 -2.48 -2.13; O -0.07 -3.77 -0.12; Zr 2.09 -0.82 -3.06; O 1.58 3.65 0.16"}}, "cell 2": {"energy_above_the_free_gas_eV": {"r²SCAN+rVV10": 0.2, "rev-vdW-DF2": 0.23, "PBE0-D3(BJ)": 0.2, "r²SCAN": 0.27}, "r²SCAN+rVV10": {"zero-point_energy_above_the_free_gas's_eV": 0.05, "gas's_wavenumbers_per_cm": [250, 300, 340], "nearest_contacts_Å": "He···O 2.43, He···O 2.48, He···O 2.51, He···O 2.57, He···O 2.64, He···O 2.65", "gas's_Bader_charge": -0.03, "from_its_centre_to_the_untouched_film's_nearest_atom_Å": 2.34, "film's_largest_move_Å": "O 0.13", "film's_strain_energy_eV": 0.03, "film's_bonds_changed": "none", "film's_atoms_within_4_Å_of_that_centre": "O -1.67 -1.47 -0.98; O -0.82 2.11 1.02; O 2.47 -0.49 -0.02; O 0.53 -0.73 2.41; O 1.23 1.97 -1.25; O 0.73 -0.63 -2.47; Zr 2.43 -0.35 2.04; Zr -1.38 -0.84 -2.78; Zr -0.11 3.27 -0.45; Zr 2.43 -1.63 -1.74; O 2.52 1.80 1.45; O -3.23 -0.26 1.16; Zr -2.39 1.48 2.02; O 0.98 -3.05 -1.37; Zr 3.25 1.46 -0.69; Zr -2.73 -2.38 0.46; Zr -0.06 -2.62 2.59; Zr 1.36 1.17 -3.23; O -0.71 1.09 -3.48; O -2.91 0.69 -2.22; O -0.91 -3.51 0.91; O 3.20 0.17 -2.35"}}, "cell 3": {"energy_above_the_free_gas_eV": {"r²SCAN+rVV10": 0.18, "rev-vdW-DF2": 0.23, "PBE0-D3(BJ)": 0.18, "r²SCAN": 0.24}, "r²SCAN+rVV10": {"zero-point_energy_above_the_free_gas's_eV": 0.06, "gas's_wavenumbers_per_cm": [260, 290, 390], "nearest_contacts_Å": "He···Zr 2.48, He···O 2.49, He···O 2.52, He···O 2.53, He···O 2.64, He···O 2.64", "gas's_Bader_charge": -0.03, "from_its_centre_to_the_untouched_film's_nearest_atom_Å": 2.43, "film's_largest_move_Å": "O 0.08", "film's_strain_energy_eV": 0.01, "film's_bonds_changed": "none", "film's_atoms_within_4_Å_of_that_centre": "Zr 2.43 -0.03 -0.51; O 1.39 1.84 -0.95; O -1.94 -0.58 1.50; O -1.49 -1.20 -1.66; O 2.07 -0.51 1.56; O -0.53 -2.44 0.88; O -1.76 2.01 0.12; O -0.04 2.06 1.91; O 1.78 -2.07 -0.66; O 1.39 -0.48 -2.56; Zr 0.22 -2.13 -2.21; Zr -2.60 -1.81 0.01; Zr -0.09 3.17 0.11; Zr -2.00 1.28 2.22; Zr 1.47 -2.55 1.43; Zr -1.31 -1.99 2.94; O 0.71 -1.96 3.41"}}, "cell 4": {"energy_above_the_free_gas_eV": {"r²SCAN+rVV10": 0.16, "rev-vdW-DF2": 0.2, "PBE0-D3(BJ)": 0.16, "r²SCAN": 0.22}, "r²SCAN+rVV10": {"zero-point_energy_above_the_free_gas's_eV": 0.05, "gas's_wavenumbers_per_cm": [150, 290, 380], "nearest_contacts_Å": "He···O 2.41, He···O 2.57, He···O 2.58, He···O 2.69, He···Zr 2.70, He···O 2.71", "gas's_Bader_charge": -0.03, "from_its_centre_to_the_untouched_film's_nearest_atom_Å": 2.38, "film's_largest_move_Å": "O 0.06", "film's_strain_energy_eV": 0.01, "film's_bonds_changed": "none", "film's_atoms_within_4_Å_of_that_centre": "O 2.33 0.58 0.17; O -2.43 0.82 0.17; O 0.83 -1.99 1.41; O 0.11 0.47 -2.65; Zr -2.29 -1.29 0.61; O -1.43 -0.45 2.26; O -1.95 -1.00 -1.61; Zr -1.82 1.14 -1.83; O -0.53 2.62 -1.02; O 2.47 -1.80 -0.81; Zr 2.70 -1.13 1.50; O -0.89 2.72 1.72; O -1.29 -3.12 0.40; Zr 0.84 -3.45 -0.15; Zr 0.01 -1.33 3.36; Zr 0.93 2.53 -2.42; Zr 3.36 0.01 -1.50; O -0.41 -3.15 -1.89; Zr -2.26 1.58 2.49; O 0.47 0.73 3.62; Zr -0.73 -1.58 -3.31; O 2.01 3.24 -0.60; Zr 0.33 3.86 0.69"}}, "cell 5": {"energy_above_the_free_gas_eV": {"r²SCAN+rVV10": 0.16, "rev-vdW-DF2": 0.21, "PBE0-D3(BJ)": 0.16, "r²SCAN": 0.22}, "r²SCAN+rVV10": {"zero-point_energy_above_the_free_gas's_eV": 0.05, "gas's_wavenumbers_per_cm": [190, 270, 380], "nearest_contacts_Å": "He···O 2.45, He···Zr 2.50, He···O 2.56, He···O 2.57, He···O 2.57, He···O 2.76", "gas's_Bader_charge": -0.03, "from_its_centre_to_the_untouched_film's_nearest_atom_Å": 2.38, "film's_largest_move_Å": "O 0.07", "film's_strain_energy_eV": 0.02, "film's_bonds_changed": "none", "film's_atoms_within_4_Å_of_that_centre": "O 1.94 0.94 -1.16; Zr -1.93 -0.22 1.56; O 1.50 -2.07 0.17; O -2.52 0.30 -0.39; O -0.07 -0.80 2.44; O -1.37 1.78 1.61; O -1.12 -2.33 -1.01; Zr -1.82 2.48 -0.27; Zr 2.73 -0.97 -1.26; O -1.10 2.12 -2.12; O 0.19 3.26 -0.33; O 2.66 0.59 1.93; Zr 0.84 2.46 -2.20; Zr -2.57 -1.13 -1.98; O 1.33 -1.80 -2.63; O -1.06 -0.69 -3.39; Zr 0.66 -3.35 -1.36; Zr 1.63 -0.01 3.48; Zr 3.32 2.00 0.12; O -2.42 -2.06 2.24"}}}, "run_times": ["r²SCAN+rVV10 relaxation and vibrations of the free gas, in VASP (1 atoms): 45 s on 16 vCPUs (AMD EPYC).", "single points in r²SCAN+rVV10, then rev-vdW-DF2, then r²SCAN, then PBE0-D3(BJ), in VASP, 16 runs (1 to 109 atoms): 185 to 5,860 s each on 16 vCPUs (AMD EPYC, Intel Xeon).", "r²SCAN+rVV10 relaxation of the film alone, in VASP, 10 runs (108 atoms): 256 to 1,258 s each on 16 vCPUs (AMD EPYC, Intel Xeon).", "the search for sites and paths with the learned potential PET-MAD-S 1.6, 5 runs (109 atoms): 2,606 to 5,509 s each on 16 vCPUs (AMD EPYC).", "r²SCAN+rVV10 relaxation of the gas at a site, in VASP, 17 runs (109 atoms): 208 to 353 s each on 16 vCPUs (AMD EPYC, Intel Xeon).", "r²SCAN+rVV10 search for the saddle at a top, in VASP, 35 runs (109 atoms): 393 to 2,753 s each on 16 vCPUs (AMD EPYC, Intel Xeon).", "r²SCAN+rVV10 relaxations from both sides of the highest top, in VASP, 5 runs (109 atoms): 1,851 to 2,693 s each on 16 vCPUs (AMD EPYC).", "single points in r²SCAN+rVV10, in VASP, 10 runs (108 atoms): 351 to 963 s each on 16 vCPUs (AMD EPYC, Intel Xeon).", "r²SCAN+rVV10 vibrations of the gas in the held film, in VASP, 10 runs (109 atoms): 461 to 592 s each on 16 vCPUs (AMD EPYC, Intel Xeon)."]}